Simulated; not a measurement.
{"formula": "RbAu(SeO4)2", "space_group": "C2/m", "property": "orbital make-up of the electronic states", "method": {"name": "r²SCAN, with Löwdin's projections of the states", "program": "our DFT code", "known_error": "In our tests on 61 crystals, our DFT code and VASP agreed within 0.05 eV on a centre and 1 point on a share nine times in ten, but another choice of orbitals often changes a share by 10 to 60% of itself, and typically moves a centre by 0.1 eV, or by 0.3 for an early metal's d and 0.7 for a metal's p."}, "notes": ["Our DFT code projects the states on free atoms' orbitals, made orthogonal by Löwdin's method, and our own script averages over energy, so counts and shares are approximate.", "A shell's centre is the mean energy of the middle 80% of its filled states, over all its element's atoms, and its marks are the means around their 10% and 90% points. Its count includes its share of the bonds, so a formally empty shell has one too.", "What a shell has below the lowest energy that is counted, as in the 2s bands of N, O and F, is left out, so its count can be short.", "Energies are from the valence-band top, and states are counted down to −12 eV, or −17 for Rb 4p. A shell may have gaps between its marks, so its centre is a mean and needn't be a level. Weight in a distant band can pull a mark far out, and the centre too.", "The shares of the highest filled and the lowest empty state are means over any states that are degenerate with them. Those within 0.3 eV can differ, since a flatter band nearby can outweigh that state.", "The rest of the states lies in shells that aren't named, such as most elements' outer s, or in no orbital, as between the atoms. Most metals' empty p shells aren't projected on, so their neighbours' counts and shares take in part of that weight.", "These states are calculated without spin–orbit coupling, which would split Au 5d, Rb 4p and Se 4p.", "The remaining notes are on the crystal's structure and ground state.", "In our tests on compounds of Rh, Ir, Pd, Pt or Au with oxygen or a halogen, the gap in r²SCAN was typically 30 to 50% narrower than HSE06's, which may itself be too wide."], "values": {"filled_shells": {"Rb 4p": {"electrons_per_atom": 6.0, "centre_eV": -7.73, "lower_mark_eV": -7.8, "upper_mark_eV": -7.3}, "Au 5d": {"electrons_per_atom": 8.8, "centre_eV": -3.33, "lower_mark_eV": -6.4, "upper_mark_eV": -0.9}, "Se 4p": {"electrons_per_atom": 1.5, "centre_eV": -5.38, "lower_mark_eV": -7.2, "upper_mark_eV": -2.6}, "O 2p": {"electrons_per_atom": 4.8, "centre_eV": -2.48, "lower_mark_eV": -6.6, "upper_mark_eV": -0.5}}, "shares_within_0.3_eV_of_the_valence_band_top_percent": {"O 2p": 81, "Au 5d": 18, "the rest": 1}, "shares_within_0.3_eV_of_the_conduction_band_bottom_percent": {"O 2p": 47, "Au 5d": 39, "Se 4p": 3, "the rest": 10}, "shares_of_the_highest_filled_state_percent": {"O 2p": 77, "Au 5d": 22, "the rest": 1}, "shares_of_the_lowest_empty_state_percent": {"O 2p": 47, "Au 5d": 39, "Se 4p": 3, "the rest": 11}}, "structure": {"cell": {"a": 10.772, "b": 5.27, "c": 7.485, "beta": 116.6}, "sites": [["Rb", "2a", 0, 0, 0], ["Au", "2d", 0, 0.5, 0.5], ["Se", "4i", 0.1991, 0, 0.6552], ["O", "4i", 0.1739, 0, 0.4264], ["O", "4i", 0.3557, 0, 0.8302], ["O", "8j", 0.117, 0.2486, 0.7062]], "relaxed_in": "r²SCAN", "starting_structure": "a measured one from the Crystallography Open Database"}, "ground_state": {"method": "r²SCAN", "program": "our DFT code", "energy_above_hull_meV_per_atom": 0, "magnetic_order": "none"}, "notes_on_the_results": {"notes": ["The highest energy at which Rb 4p holds most of the states is −7.58 eV, and the next band begins 0.20 eV above that."]}, "run_times": {"this_property": ["Our DFT code, r²SCAN single point with density of states (12 atoms, 6×6×6 k-mesh, 12×12×12 k-mesh for the density of states): 28 s on 16 vCPUs (AMD EPYC)."]}}